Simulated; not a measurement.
{"material": "P4₂/mnm MoO₂(001) on Fm-3m TaN(100)", "family": "joints between two conductors", "design": {"substrate": "TaN Fm-3m", "film": "MoO2 P4_2/mnm", "fit": 1}, "method": "One abrupt interface between two stoichiometric slabs in vacuum, at 0 K, with the film strained to the substrate. Indices are on the axes of each space group's standard setting. Each crystal was relaxed beforehand in r²SCAN+rVV10 in VASP. The learned potential PET-MAD ranked its faces and endings, and with D3 chose the arrangement, and but for magnetic metals and some other magnets set the film's thinning and inner displacements and each slab's far face, which DFT holds as they are. r²SCAN+rVV10 in our DFT code (PAW, 480 eV, dipole correction) relaxed up to 6 Å on each side of the interface, and the same atoms of each slab alone, for up to three pairs of endings. The values are those of the pair with the highest work of separation less the cost of its two cuts, which is the potential's less what the bare slabs gain in DFT.", "check_against_measurements": {"summary": "The works were compared with published values for 30 pairs. The 6 pairs of solid elements, whose values rest on estimated surface energies, were 0.27 J/m² off (root mean square), but the 24 of a metal on a carbide, nitride or boride, mostly measured as liquid drops and then raised by 28% (the median by which the solid metals' calculated surface energies exceed their liquids' measured surface tensions), were 1.3 J/m² too high on average, and their differences hardly beat predicting none (1.15 against 1.26 J/m²). The work functions of 41 faces, nearly all of elements, were 0.31 eV off, and 0.11 eV too low on average. Works between other compounds, and the distance, are unchecked. About a fifth of the library was added after this comparison: most of its magnets, ordered alloys and semimetals, every crystal of over 24 atoms, and those with Pr, Nd or a noble gas.", "properties": {"work of separation": {"bar": "missed, with an error in a change of 1.18 J/m², against a bar of 0.45 and 1.44 for predicting no change", "least_change_taken_as_resolved": "1.45 J/m²"}, "contact potential": {"bar": "missed, with an error in a change of 0.41 eV, against a bar of 0.30 and 0.82 for predicting no change", "least_change_taken_as_resolved": "0.45 eV"}}}, "warnings": ["MoO₂ is taken to have no magnetic order, and so has no spin here, whether or not r²SCAN would give it a moment.", "Nothing tests how far the two crystals would react in time, or whether this interface could be grown. Other faces, endings or oxygen contents can give very different values."], "caution": "Some of these results are doubtful; see the notes after them.", "substrate": {"formula": "TaN", "space_group": "Fm-3m", "lattice_lengths_A": [4.389, 4.389, 4.389], "face": "(100)", "cells_in_the_ending": 1, "outer_planes_before_relaxing": "TaN, TaN at 2.2 Å", "on_the_relaxed_bare_face": "each element's outermost atom lies at a depth of 0.0 Å for N and 0.4 Å for Ta", "bare_work_function_eV": 3.17}, "film": {"formula": "MoO2", "space_group": "P4_2/mnm", "lattice_lengths_A": [4.912, 4.912, 2.706], "face": "(001)", "cells_in_the_ending": 1, "outer_planes_before_relaxing": "MoO₂, MoO₂ at 1.4 Å, MoO₂ at 2.7 Å", "on_the_relaxed_bare_face": "each element's outermost atom lies at a depth of 0.0 Å for O and 0.2 Å for Mo", "note": "The lattice lengths are the unstrained crystal's, and the bare levels the strained film's.", "bare_work_function_eV": 4.4}, "fit": "2 cells of MoO₂(001) on 5 of TaN(100), with [1-10] along [01-3], in 48.1 Å² and 114 atoms; the film is strained by −0.1% and −0.1% in the plane and +0.5% along its normal", "values": {"work_of_separation_J_per_m2": 2.61, "shortest_distance_across_A": 1.89, "contact_potential_eV": 1.23}, "standard_errors": {}, "definitions": {"work_of_separation_J_per_m2": "The energy to part the interface into two relaxed slabs, with the film still strained.", "shortest_distance_across_A": "The shortest distance between an atom of the substrate and one of the film.", "contact_potential_eV": "The film's work function less the substrate's, on the bare faces that join."}, "search": ["the learned potential PET-MAD, with D3's dispersion, relaxed 32 placings, and has a work of separation of 2.28 J/m² for this one", "TaN ends, before relaxing and in one cell of its face, in TaN, TaN at 2.2 Å", "MoO₂ ends, before relaxing and in one cell of its face, in MoO₂, MoO₂ at 1.4 Å, MoO₂ at 2.7 Å"], "other_endings": [], "bonding": "shortest distance across 1.89 Å (O–Ta, the film's atom first); contacts within 1.17 times their covalent radii and 0.7 Å of both atoms' shortest: O–Ta 8.3 per nm² at 1.89–2.04 Å, Mo–N 4.2 per nm² at 2.20–2.45 Å, Mo–Ta 4.2 per nm² at 2.51–2.63 Å", "structure": {"cell_A": [[3.103, 6.206, 0.0], [-6.206, 3.103, 0.0], [0.0, 0.0, 38.4]], "symbols": "Ta N Ta N Ta N Ta N Ta N Ta N Ta N Ta N Ta N Ta N Ta N Ta N Ta N Ta N Ta N Ta N Ta N Ta N Ta N Ta N Ta N Ta N Ta N Ta N Ta N Ta N Ta N Ta N Ta N Ta N Mo O O Mo O O Mo O O Mo O O Mo O O Mo O O Mo O O Mo O O Mo O O Mo O O Mo O O Mo O O Mo O O Mo O O Mo O O Mo O O Mo O O Mo O O", "substrate_atoms": 60, "positions_from_the_learned_potential_A": [[-1.83, 4.55, 7.33], [-3.38, 3.0, 6.96], [-3.34, 3.02, 9.25], [-1.79, 4.58, 9.5], [-1.84, 4.57, 11.72], [-3.4, 3.01, 11.51], [-3.35, 2.95, 13.7], [-1.81, 4.61, 13.89], [-1.68, 4.58, 16.07], [-3.34, 3.1, 15.88], [-3.35, 2.95, 18.16], [-1.87, 4.56, 18.13], [-1.83, 7.65, 7.33], [-3.38, 6.11, 6.96], [-3.34, 6.13, 9.25], [-1.79, 7.68, 9.5], [-1.84, 7.67, 11.72], [-3.4, 6.11, 11.51], [-3.39, 6.2, 13.72], [-1.8, 7.64, 14.06], [-1.79, 7.73, 16.31], [-3.28, 6.12, 16.0], [-3.45, 6.12, 18.34], [-1.73, 7.46, 18.6], [-4.93, 4.55, 7.33], [2.83, 6.11, 6.96], [2.87, 6.13, 9.25], [-4.89, 4.58, 9.5], [-4.95, 4.57, 11.72], [2.8, 6.11, 11.51], [2.92, 6.09, 13.73], [-4.86, 4.57, 13.94], [-4.89, 4.6, 16.14], [2.82, 6.17, 16.0], [3.0, 6.16, 18.34], [-4.88, 4.58, 18.3], [1.27, 4.55, 7.33], [-0.28, 3.0, 6.96], [-0.24, 3.02, 9.25], [1.31, 4.58, 9.5], [1.26, 4.57, 11.72], [-0.3, 3.01, 11.51], [-0.14, 3.1, 13.7], [1.33, 4.66, 14.06], [1.33, 4.55, 16.31], [-0.23, 2.98, 15.88], [-0.2, 3.11, 18.15], [1.27, 4.83, 18.6], [-1.83, 1.45, 7.33], [-0.28, 6.11, 6.96], [-0.24, 6.13, 9.25], [-1.79, 1.48, 9.5], [-1.84, 1.46, 11.72], [-0.3, 6.11, 11.51], [-0.2, 6.19, 13.73], [-1.67, 1.5, 13.9], [-1.91, 1.48, 16.07], [-0.24, 6.13, 15.99], [-0.24, 6.12, 19.25], [-1.67, 1.52, 18.13], [0.55, 3.8, 31.19], [-1.11, 4.63, 31.44], [-4.01, 6.09, 31.43], [-2.55, 5.36, 30.08], [-3.42, 3.63, 30.03], [-1.69, 7.09, 30.03], [0.55, 3.8, 28.74], [-1.19, 4.68, 28.75], [-3.92, 6.03, 28.75], [-2.56, 5.36, 27.51], [-3.44, 3.59, 27.33], [-1.67, 7.12, 27.33], [0.55, 3.81, 25.93], [-1.2, 4.68, 25.93], [-3.91, 6.03, 25.93], [-2.54, 5.36, 24.52], [-3.4, 3.63, 24.62], [-1.71, 7.1, 24.61], [0.58, 3.78, 23.42], [-1.14, 4.67, 23.24], [-3.94, 5.98, 23.21], [-2.46, 5.4, 22.01], [-3.43, 3.6, 21.81], [-1.76, 7.24, 21.88], [0.74, 3.61, 20.56], [-0.99, 5.02, 20.61], [-3.67, 5.97, 20.38], [-4.11, 2.25, 31.19], [-5.76, 3.08, 31.44], [-2.46, 1.43, 31.43], [-1.0, 0.7, 30.08], [1.24, 5.18, 30.03], [-0.14, 2.43, 30.03], [-4.11, 2.25, 28.74], [-5.85, 3.12, 28.75], [-2.37, 1.38, 28.75], [-1.0, 0.7, 27.51], [1.21, 5.14, 27.33], [-0.12, 2.47, 27.33], [-4.11, 2.26, 25.93], [-5.86, 3.13, 25.93], [-2.36, 1.38, 25.93], [-1.02, 0.7, 24.52], [1.26, 5.17, 24.61], [-0.16, 2.43, 24.62], [-4.14, 2.28, 23.41], [-5.83, 3.18, 23.2], [-2.43, 1.39, 23.24], [-1.1, 0.66, 22.0], [1.3, 5.03, 21.88], [-0.12, 2.46, 21.81], [-4.29, 2.45, 20.56], [-6.09, 3.19, 20.38], [0.53, 7.24, 20.61]], "relaxed_positions_A": [[-1.83, 4.55, 7.33], [-3.38, 3.0, 6.96], [-3.34, 3.02, 9.25], [-1.79, 4.58, 9.5], [-1.84, 4.57, 11.72], [-3.4, 3.01, 11.51], [-3.38, 2.96, 13.74], [-1.82, 4.58, 13.93], [-1.6, 4.64, 16.16], [-3.34, 3.12, 15.97], [-3.4, 2.93, 18.33], [-1.92, 4.59, 18.21], [-1.83, 7.65, 7.33], [-3.38, 6.11, 6.96], [-3.34, 6.13, 9.25], [-1.79, 7.68, 9.5], [-1.84, 7.67, 11.72], [-3.4, 6.11, 11.51], [-3.24, 6.32, 13.73], [-1.77, 7.73, 14.38], [-1.81, 7.74, 16.49], [-3.29, 6.15, 16.1], [-3.53, 6.23, 18.47], [-1.71, 7.36, 18.75], [-4.93, 4.55, 7.33], [2.83, 6.11, 6.96], [2.87, 6.13, 9.25], [-4.89, 4.58, 9.5], [-4.95, 4.57, 11.72], [2.8, 6.11, 11.51], [3.01, 6.15, 13.76], [-4.76, 4.7, 13.89], [-4.89, 4.61, 16.05], [2.86, 6.22, 16.07], [2.99, 6.18, 18.43], [-4.86, 4.64, 18.14], [1.27, 4.55, 7.33], [-0.28, 3.0, 6.96], [-0.24, 3.02, 9.25], [1.31, 4.58, 9.5], [1.26, 4.57, 11.72], [-0.3, 3.01, 11.51], [-0.09, 3.17, 13.66], [1.38, 4.71, 14.12], [1.36, 4.63, 16.37], [-0.16, 3.03, 15.87], [-0.19, 3.19, 18.16], [1.25, 4.95, 18.69], [-1.83, 1.45, 7.33], [-0.28, 6.11, 6.96], [-0.24, 6.13, 9.25], [-1.79, 1.48, 9.5], [-1.84, 1.46, 11.72], [-0.3, 6.11, 11.51], [-0.25, 6.24, 13.76], [-1.66, 1.54, 13.94], [-1.92, 1.51, 16.11], [-0.21, 6.19, 16.04], [-0.47, 5.77, 19.44], [-1.6, 1.63, 18.12], [0.36, 3.7, 31.26], [-1.3, 4.53, 31.51], [-4.2, 5.98, 31.51], [-2.74, 5.25, 30.15], [-3.61, 3.52, 30.11], [-1.88, 6.98, 30.1], [0.36, 3.7, 28.82], [-1.39, 4.57, 28.82], [-4.11, 5.93, 28.82], [-2.75, 5.25, 27.58], [-3.63, 3.49, 27.41], [-1.86, 7.02, 27.41], [0.36, 3.7, 26.0], [-1.4, 4.58, 26.0], [-4.1, 5.93, 26.0], [-2.75, 5.24, 24.62], [-3.6, 3.52, 24.7], [-1.9, 6.99, 24.71], [0.4, 3.69, 23.49], [-1.33, 4.58, 23.37], [-4.12, 5.9, 23.3], [-2.63, 5.29, 22.13], [-3.62, 3.44, 21.91], [-1.91, 7.04, 22.06], [0.65, 3.57, 20.63], [-1.21, 4.72, 20.83], [-3.76, 5.88, 20.47], [-4.3, 2.15, 31.26], [-5.95, 2.98, 31.51], [-2.65, 1.33, 31.51], [-1.19, 0.6, 30.15], [1.04, 5.07, 30.11], [-0.33, 2.33, 30.1], [-4.3, 2.15, 28.82], [-6.04, 3.02, 28.82], [-2.56, 1.27, 28.82], [-1.19, 0.6, 27.58], [1.02, 5.04, 27.41], [-0.31, 2.36, 27.41], [-4.3, 2.15, 26.0], [-6.05, 3.03, 26.0], [-2.55, 1.27, 26.0], [-1.2, 0.61, 24.58], [1.07, 5.07, 24.7], [-0.34, 2.33, 24.69], [-4.33, 2.15, 23.49], [-6.02, 3.06, 23.28], [-2.6, 1.29, 23.32], [-1.25, 0.62, 22.06], [1.14, 4.99, 21.99], [-0.29, 2.38, 21.89], [-4.43, 2.35, 20.55], [-6.21, 3.2, 20.45], [0.35, 7.1, 20.63]], "largest_force_eV_per_A": 0.071}, "notes_on_the_results": {"warnings": ["The joined cell has rearranged, moving an atom of Ta in TaN by 1.4 Å, and another search could end elsewhere."]}, "run_times": ["structure search with the learned potential PET-MAD and D3 (114 atoms): 296 s on 16 vCPUs (AMD EPYC).", "r²SCAN+rVV10 relaxation of a slab in our DFT code, 3 runs (54 to 114 atoms): 51 to 380 s each on 16 vCPUs (AMD EPYC).", "r²SCAN+rVV10 single point of a slab in our DFT code, 3 runs (54 to 114 atoms): 40 to 229 s each on 16 vCPUs (AMD EPYC)."]}